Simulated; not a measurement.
{"formula": "Li2PbPaCl8", "space_group": "P-1", "property": "electric field gradients and quadrupole couplings", "method": {"name": "r²SCAN+rVV10", "program": "dft", "known_error": "In our tests on 74 crystals, none a known magnet or with a U, 83 quadrupole couplings lay typically 10% from the measured ones, but small ones can be far off, and in four salts with nearly degenerate d orbitals Fe's Mössbauer splittings were mostly 1.6 to 3 times too large."}, "notes": ["The gradients are for atoms at rest. Vzz is the tensor's principal value of largest size. A coupling is the size of eQVzz/h, for the isotope's tabulated quadrupole moment Q (Stone, IAEA, INDC(NDS)-0833, 2021). A site's number counts its element's sites in the structure's order.", "Spin–orbit coupling is left out, which can move the gradients at and beside Pb and Pa. In our tests it moved some heavy elements' by next to nothing, and Bi's in Bi₂Se₃ by over half.", "We haven't compared a gradient at Pb with measurement, so the known error doesn't cover it.", "The gradients are those of the magnetic state, whose order, uneven filling of the orbitals or slight distortion can give a site a gradient or an asymmetry that the structure's symmetry forbids. Where it makes a site's atoms differ, the largest is given. An NQR line leaves out the hyperfine field of that order, which would split it.", "The remaining notes are on the crystal's structure and ground state.", "Few compounds of Pa have been made, so a missing competing phase is likelier than usual.", "A partly filled 5f shell has several states in r²SCAN, and a calculation can end in one that is up to 0.1 eV per atom above the lowest, with another gap and another ranking of the magnetic orders.", "r²SCAN puts the filled 5f levels of protactinium too high and the empty ones too low, so the real gap may be much wider than r²SCAN's, as it was by 1.5 to 2 eV in our tests of three dioxides.", "With spin–orbit coupling a gap in r²SCAN+rVV10 is usually too narrow, so it needn't be nearer the real one than the gap without.", "r²SCAN+rVV10 can choose the wrong magnetic order, or give one to a crystal that really has none."], "caution": "Some of these results are doubtful; see the notes after them.", "values": {"sites": {"Li": {"Vzz_1e21_V_per_m2": 0.092, "asymmetry": 0.32, "isotope": "7Li", "quadrupole_coupling_size_MHz": 0.089, "highest_NQR_line_MHz": 0.045}, "Pb": {"Vzz_1e21_V_per_m2": -20.6, "asymmetry": 0.83}, "Pa": {"Vzz_1e21_V_per_m2": null}, "Cl1": {"Vzz_1e21_V_per_m2": -5.11, "asymmetry": 0.77, "Vzz_axis": "at 87° to its shortest bond (to Pa)", "isotope": "35Cl", "quadrupole_coupling_size_MHz": 10.1, "highest_NQR_line_MHz": 5.53}, "Cl2": {"Vzz_1e21_V_per_m2": -4.55, "asymmetry": 0.15, "Vzz_axis": "at 57° to its shortest bond (to Li)", "isotope": "35Cl", "quadrupole_coupling_size_MHz": 8.99, "highest_NQR_line_MHz": 4.51}, "Cl3": {"Vzz_1e21_V_per_m2": 3.44, "asymmetry": 0.93, "Vzz_axis": "at 40° to its shortest bond (to Li)", "isotope": "35Cl", "quadrupole_coupling_size_MHz": 6.8, "highest_NQR_line_MHz": 3.86}, "Cl4": {"Vzz_1e21_V_per_m2": 4.89, "asymmetry": 0.34, "Vzz_axis": "at 58° to its shortest bond (to Li)", "isotope": "35Cl", "quadrupole_coupling_size_MHz": 9.66, "highest_NQR_line_MHz": 4.92}}}, "structure": {"cell": {"a": 6.319, "b": 6.547, "c": 8.536, "alpha": 71.74, "beta": 90.28, "gamma": 79.43}, "sites": [["Li", "2i", 0.4593, 0.3606, 0.1743], ["Pb", "1a", 0, 0, 0], ["Pa", "1b", 0, 0, 0.5], ["Cl", "2i", 0.1171, 0.2366, 0.6734], ["Cl", "2i", 0.1021, 0.2629, 0.2067], ["Cl", "2i", 0.385, 0.7508, 0.5529], ["Cl", "2i", 0.4185, 0.7375, 0.0545]], "relaxed_in": "r²SCAN+rVV10", "starting_structure": "a calculated one from the Alexandria database"}, "ground_state": {"method": "r²SCAN+rVV10", "program": "dft", "energy_above_hull_meV_per_atom": 60, "magnetic_order": "ferromagnetic", "kind_of_order_is_decided_in_this_method": false}, "notes_on_the_results": {"notes": ["In 10²¹ V/m², Vzz comes out as +22.8 (asymmetry 0.30) at Pa. That isn't given as a value, since the f shell may be partly filled, and this calculation can't be relied on for which of its orbitals are filled.", "By Löwdin's projections, Cl1's p orbital along the axis of Vzz holds 1.85 electrons, and the two across it 1.74 each on average; Cl2's p orbital along the axis of Vzz holds 1.88 electrons, and the two across it 1.78 each on average; Cl4's p orbital along the axis of Vzz holds 1.81 electrons, and the two across it 1.93 each on average. These counts move charge from anions to cations, so they compare only between sites with like neighbours, and to about 0.03 electron. In our tests an imbalance of under 0.2 electron followed the gradient poorly.", "Where the asymmetry is near 1, Vzz's sign and axis say little.", "The remaining notes are on the crystal's structure and ground state.", "The ground state's moments on protactinium are the spins alone, without the orbital moments that spin–orbit coupling brings. The real moments on protactinium, and their order, may be quite different, or they may vanish.", "The magnetic order is undecided, since the lowest states are too close to rank with confidence."]}, "run_times": {"this_property": ["r²SCAN+rVV10 single point with electric field gradients (12 atoms, 120 k-points, spin-polarised): 79 s on 16 vCPUs (Intel Xeon).", "r²SCAN+rVV10 single point (12 atoms, 120 k-points, spin-polarised): 94 s on 16 vCPUs (Intel Xeon).", "Together these used 46 vCPU-minutes."]}}